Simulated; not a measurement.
{"formula": "LiMn2ZrSe6", "space_group": "P-3m1", "property": "plasma frequency and Fermi velocity", "method": {"name": "r²SCAN+rVV10", "program": "The DFT code and BoltzTraP2 26.3.1", "known_error": "In our tests on 28 metals, its plasma frequencies missed the measured ones by 13% in the median and were mostly too high, most of all in the magnets Fe and FeSn, at 1.7 and 2.6 times the measured."}, "notes": ["BoltzTraP2 interpolated the bands from 299 irreducible k-points. The sums over the Fermi surface are at 300 K, without spin–orbit coupling. The plasma frequency is Drude's, unscreened. All electrons are taken to have one mean free path λ, which isn't calculated. Correlations that make electrons heavier are left out.", "These are the figures of the magnetic order that is given, and can change much with that order.", "The remaining notes are on the crystal's structure and ground state.", "Without a U, r²SCAN+rVV10 can turn an insulating sulfide or selenide with moments into a metal, as r²SCAN did GaV₄S₈ in our tests, though most such metals had no gap in HSE06 either.", "r²SCAN+rVV10 can give a metal moments that are too large, or that the real one lacks, and can choose the wrong order."], "caution": "The crystal's structure or ground state is in some doubt; see the notes after the results.", "values": {"plasma_frequency_eV": 1.69, "rms_fermi_velocity_1e5_m_per_s": 3.45, "resistivity_times_mean_free_path_1e-16_ohm_m2": 64.4, "lowest_plasma_frequency_eV": 0.69, "highest_plasma_frequency_eV": 2.02, "resistivity_times_mean_free_path_along_best_axis_1e-16_ohm_m2": 46.5, "resistivity_times_mean_free_path_along_worst_axis_1e-16_ohm_m2": 279, "spin_polarisation_of_current_percent": 100}, "structure": {"cell": {"a": 3.69, "c": 18.175}, "sites": [["Li", "1a", 0, 0, 0], ["Mn", "2c", 0, 0, 0.1714], ["Zr", "1b", 0, 0, 0.5], ["Se", "2d", "1/3", "2/3", 0.0906], ["Se", "2d", "1/3", "2/3", 0.4113], ["Se", "2d", "1/3", "2/3", 0.7548]], "relaxed_in": "r²SCAN+rVV10", "starting_structure": "a calculated one, made by putting other elements into a structure from the Materials Project or the Crystallography Open Database and relaxing it with the learned potential PET-OMat"}, "ground_state": {"method": "r²SCAN+rVV10", "program": "dft", "energy_above_hull_meV_per_atom": 42, "magnetic_order": "ferromagnetic", "kind_of_order_is_decided_in_this_method": false}, "notes_on_the_results": {"notes": ["The plasma frequency is 2.02 eV in the ab plane and 0.69 along c, with a root mean square of 1.69.", "The resistivity times λ is 46.5 × 10⁻¹⁶ Ω m² in the ab plane and 279 along c, with a harmonic mean of 64.4.", "The mean plasma frequency is 1.69 eV for the majority spin and 0.00 eV for the minority spin, which add in squares. In these sums the two spins have 0.20 and 0.00 states per eV and atom. With one relaxation time, the current's spin polarisation is 100%, in favour of the majority spin.", "The remaining notes are on the crystal's structure and ground state.", "The crystal's relaxation moved far from the starting structure.", "The magnetic order is undecided, since the lowest states are too close to rank with confidence."]}, "run_times": {"this_property": ["r²SCAN+rVV10 single point with band energies, 5 runs (10 atoms, 450 k-points, spin-polarised): from 7 s (bands at 48 k-points) to 31 s (bands at 320 k-points) on 16 vCPUs, summing to 96 s.", "BoltzTraP2, band interpolation and Boltzmann transport, 3 runs (10 atoms, 15 bands): from 2 s (48 irreducible k-points) to 3 s (299 irreducible k-points) on 4 vCPUs (AMD EPYC), summing to 7 s.", "Together these used 26 vCPU-minutes."]}}